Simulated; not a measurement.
{"formula": "Ca6ZrO8", "space_group": "Fm-3m", "property": "spin–orbit splittings at the band edges", "method": {"name": "r²SCAN with spin–orbit coupling", "program": "dft", "known_error": "In our tests on 11 semiconductors with no atom heavier than tellurium, r²SCAN's split-off energies were typically 5% under the measured ones (in Carrier and Wei, arXiv:cond-mat/0403409), while its gaps are usually too narrow, and its spin splittings have had only one test against measurement (Sakano et al., arXiv:1205.3005)."}, "notes": ["The bands, and so the gap, were made self-consistent with spin–orbit coupling, with no atom moved.", "The crystal has an inversion, which with time reversal keeps every level twofold, so no band's spins are split.", "The remaining notes are on the crystal's structure and ground state.", "The gap in r²SCAN is typically 20 to 30% too narrow, by our tests."], "values": {"r²SCAN_gap_without_the_coupling_eV": 4.63, "r²SCAN_gap_with_the_coupling_eV": 4.61, "valence_top_at": "Γ", "conduction_bottom_at": "Γ", "valence_split_off_energy_eV": 0.052, "valence_spin_splitting_meV": 0, "valence_spin_splitting_coefficient_α_eV_Å": 0, "conduction_split_off_energy_eV": 0.017, "conduction_spin_splitting_meV": 0, "conduction_spin_splitting_coefficient_α_eV_Å": 0}, "structure": {"cell": {"a": 9.542}, "sites": [["Ca", "24d", 0, 0.25, 0.25], ["Zr", "4a", 0, 0, 0], ["O", "8c", 0.25, 0.25, 0.25], ["O", "24e", 0.2214, 0, 0]], "relaxed_in": "r²SCAN", "starting_structure": "a calculated one, made by putting other elements into a structure from the Materials Project or the Crystallography Open Database and relaxing it with the learned potential PET-OMat"}, "ground_state": {"method": "r²SCAN", "program": "dft", "energy_above_hull_meV_per_atom": 16, "magnetic_order": "none"}, "notes_on_the_results": {"notes": ["Without the coupling, the valence edge at Γ is a threefold level. With it, the edge there is fourfold, counting spins, and a twofold level lies 52 meV lower, which is the split-off energy.", "Without the coupling, the conduction edge at Γ is a threefold level. With it, the edge there is fourfold, counting spins, and a twofold level lies 17 meV higher, which is the split-off energy."]}, "run_times": {"this_property": ["r²SCAN+SOC single point with band energies (15 atoms, 4×4×4 k-mesh, with a search for the band edges): 46 s on 16 vCPUs (Intel Xeon)."]}}